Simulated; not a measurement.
{"material": "amorphous Ga₀.₆Ti₀.₄O₁.₄₆N₀.₁₆ on 4H-SiC", "family": "amorphous insulators on GaN and silicon carbide", "design": {"channel": "4H-SiC", "host": "Ga", "guest": "Ti", "share": 0.4, "nitrogen": 0.1}, "what": "one periodic stack of amorphous Ga₀.₆Ti₀.₄O₁.₄₆N₀.₁₆ and 4H-SiC(0001), with two interfaces", "formula": "Ga24Ti16C120H24N8O68Si120", "method": "Quenched from the melt with the learned potential PET-MAD, and partly relaxed in r²SCAN with the channel's inner planes held. The barriers use this stack's line-up, HSE06 edges for the channel, and dielectric-dependent PBE0 edges for the vibrating glass. The channel is two mirrored halves, whose backs are capped with hydrogen and face each other across a gap.", "check_against_measurements": {"summary": "Barriers for holes were compared with 18 photoemission values from three groups, mostly of simple oxides on GaN. A change of insulator within one group's values was 0.63 eV off, against 1.03 eV for predicting no change, but among the metal oxides alone it was hardly better than predicting no change. Barriers for electrons failed the same check (1.6 eV off, no better than no change), and oxynitrides, the interface's own dipole and the other properties are unchecked.", "properties": {"barrier for holes": {"bar": "missed, with an error in a change of 0.63 eV, where 0.5 was allowed and predicting no change gives 1.03", "least_change_taken_as_resolved": "0.65 eV"}}, "failed": {"barrier for electrons": "an error in a change of 1.63 eV, against a bar of 0.50 and 1.60 for predicting no change"}}, "known_limit": "Against 12 measured cases on GaN and SiC, ten of this method's conduction edges were within about 0.8 eV, as often high as low. MgO's was about 3 eV too low, and that of an oxide of Al and Ti 1.5 eV too high. So a change in the barrier for electrons between insulators was no better than predicting none.", "caveats": ["By our own rule, a cell is partly crystallised if its cations' strongest Bragg peak is over half a perfect crystal's. Glassy ones have 0.15 to 0.4 of it, and some lie between.", "The hybrid's gaps of these glasses can miss those of real films by about 2 eV either way. Silica's is 9.9 eV against a measured 8.9 (Afanas'ev and Stesmans, 2000), and MgO's barriers on GaN are 2.3 eV for holes and 0.1 for electrons, against a measured 1.2 and 2.8 (Supardan and colleagues, 2019)."], "quench_ps": 13.8, "partly_crystallised": false, "strongest_bragg_peak_of_the_cations": 0.359, "barriers_ev": {"electrons": -0.267, "holes": 1.976}, "r2scan_gap_at_one_k_point_ev": 1.899, "largest_force_left_ev_angstrom": 0.756, "structure_from_learned_potential": {"lattice_angstrom": [[9.228, 5.328, 0.0], [-9.228, 5.328, 0.0], [0.0, 0.0, 44.931]], "sites_fractional": [["Si", 0.9945, 0.4962, 0.6128], ["Si", 0.1647, 0.8319, 0.6111], ["Si", 0.0004, 0.0037, 0.6075], ["Si", 0.1655, 0.3311, 0.6101], ["Si", 0.3311, 0.6635, 0.6105], ["Si", 0.336, 0.1699, 0.612], ["Si", 0.5004, 0.5017, 0.6082], ["Si", 0.6656, 0.833, 0.6086], ["Si", 0.4983, 0.9953, 0.6101], ["Si", 0.6593, 0.3275, 0.6114], ["Si", 0.8295, 0.6651, 0.6084], ["Si", 0.8303, 0.1611, 0.6113], ["C", 0.1623, 0.6639, 0.5978], ["C", 0.3316, 0.9994, 0.5976], ["C", 0.1694, 0.1669, 0.5957], ["C", 0.3308, 0.4985, 0.5955], ["C", 0.4969, 0.8304, 0.5955], ["C", 0.4988, 0.3325, 0.5957], ["C", 0.667, 0.6677, 0.5946], ["C", 0.8327, 0.0003, 0.5949], ["C", 0.6654, 0.1644, 0.597], ["C", 0.8292, 0.4964, 0.5972], ["C", 0.999, 0.8332, 0.5962], ["C", 0.9964, 0.3316, 0.5974], ["Si", 0.1656, 0.6659, 0.5547], ["Si", 0.3328, 1.0, 0.5547], ["Si", 0.168, 0.1672, 0.5538], ["Si", 0.3326, 0.4996, 0.5539], ["Si", 0.4991, 0.8327, 0.5538], ["Si", 0.4996, 0.3326, 0.554], ["Si", 0.6668, 0.6668, 0.5532], ["Si", 0.8331, 0.0005, 0.5534], ["Si", 0.6667, 0.1665, 0.5545], ["Si", 0.8324, 0.4987, 0.5544], ["Si", 0.0001, 0.8333, 0.5538], ["Si", 0.999, 0.3333, 0.5547], ["C", 0.1667, 0.5, 0.54], ["C", 0.3333, 0.8333, 0.54], ["C", 0.1667, 1.0, 0.54], ["C", 0.3333, 0.3333, 0.54], ["C", 0.5, 0.6667, 0.54], ["C", 0.5, 0.1667, 0.54], ["C", 0.6667, 0.5, 0.54], ["C", 0.8333, 0.8333, 0.54], ["C", 0.6667, 1.0, 0.54], ["C", 0.8333, 0.3333, 0.54], ["C", 0.0, 0.6667, 0.54], ["C", 0.0, 0.1667, 0.54], ["Si", 0.1667, 0.5, 0.4978], ["Si", 0.3333, 0.8333, 0.4978], ["Si", 0.1667, 1.0, 0.4978], ["Si", 0.3333, 0.3333, 0.4978], ["Si", 0.5, 0.6667, 0.4978], ["Si", 0.5, 0.1667, 0.4978], ["Si", 0.6667, 0.5, 0.4978], ["Si", 0.8333, 0.8333, 0.4978], ["Si", 0.6667, 1.0, 0.4978], ["Si", 0.8333, 0.3333, 0.4978], ["Si", 0.0, 0.6667, 0.4978], ["Si", 0.0, 0.1667, 0.4978], ["C", 0.1667, 0.6667, 0.4838], ["C", 0.3333, 0.0, 0.4838], ["C", 0.1667, 0.1667, 0.4838], ["C", 0.3333, 0.5, 0.4838], ["C", 0.5, 0.8333, 0.4838], ["C", 0.5, 0.3333, 0.4838], ["C", 0.6667, 0.6667, 0.4838], ["C", 0.8333, 0.0, 0.4838], ["C", 0.6667, 0.1667, 0.4838], ["C", 0.8333, 0.5, 0.4838], ["C", 0.0, 0.8333, 0.4838], ["C", 0.0, 0.3333, 0.4838], ["Si", 0.1667, 0.6667, 0.4418], ["Si", 0.3333, 0.0, 0.4418], ["Si", 0.1667, 0.1667, 0.4418], ["Si", 0.3333, 0.5, 0.4418], ["Si", 0.5, 0.8333, 0.4418], ["Si", 0.5, 0.3333, 0.4418], ["Si", 0.6667, 0.6667, 0.4418], ["Si", 0.8333, 0.0, 0.4418], ["Si", 0.6667, 0.1667, 0.4418], ["Si", 0.8333, 0.5, 0.4418], ["Si", 0.0, 0.8333, 0.4418], ["Si", 0.0, 0.3333, 0.4418], ["C", 1.0, 0.5, 0.4279], ["C", 0.1667, 0.8333, 0.4279], ["C", 0.0, 0.0, 0.4279], ["C", 0.1667, 0.3333, 0.4279], ["C", 0.3333, 0.6667, 0.4279], ["C", 0.3333, 0.1667, 0.4279], ["C", 0.5, 0.5, 0.4279], ["C", 0.6667, 0.8333, 0.4279], ["C", 0.5, 1.0, 0.4279], ["C", 0.6667, 0.3333, 0.4279], ["C", 0.8333, 0.6667, 0.4279], ["C", 0.8333, 0.1667, 0.4279], ["Si", 1.0, 0.5, 0.3858], ["Si", 0.1667, 0.8333, 0.3858], ["Si", 0.0, 0.0, 0.3858], ["Si", 0.1667, 0.3333, 0.3858], ["Si", 0.3333, 0.6667, 0.3858], ["Si", 0.3333, 0.1667, 0.3858], ["Si", 0.5, 0.5, 0.3858], ["Si", 0.6667, 0.8333, 0.3858], ["Si", 0.5, 1.0, 0.3858], ["Si", 0.6667, 0.3333, 0.3858], ["Si", 0.8333, 0.6667, 0.3858], ["Si", 0.8333, 0.1667, 0.3858], ["C", 0.1667, 0.6667, 0.3717], ["C", 0.3333, 0.0, 0.3717], ["C", 0.1667, 0.1667, 0.3717], ["C", 0.3333, 0.5, 0.3717], ["C", 0.5, 0.8333, 0.3717], ["C", 0.5, 0.3333, 0.3717], ["C", 0.6667, 0.6667, 0.3717], ["C", 0.8333, 0.0, 0.3717], ["C", 0.6667, 0.1667, 0.3717], ["C", 0.8333, 0.5, 0.3717], ["C", 0.0, 0.8333, 0.3717], ["C", 0.0, 0.3333, 0.3717], ["H", 0.1667, 0.6667, 0.3479], ["H", 0.3333, 0.0, 0.3479], ["H", 0.1667, 0.1667, 0.3479], ["H", 0.3333, 0.5, 0.3479], ["H", 0.5, 0.8333, 0.3479], ["H", 0.5, 0.3333, 0.3479], ["H", 0.6667, 0.6667, 0.3479], ["H", 0.8333, 0.0, 0.3479], ["H", 0.6667, 0.1667, 0.3479], ["H", 0.8333, 0.5, 0.3479], ["H", 0.0, 0.8333, 0.3479], ["H", 0.0, 0.3333, 0.3479], ["Si", 0.9985, 0.503, 0.0006], ["Si", 0.1668, 0.8336, 0.9998], ["Si", 0.0016, 0.0067, 0.0002], ["Si", 0.1683, 0.3368, 0.0003], ["Si", 0.3275, 0.6654, 0.9991], ["Si", 0.3312, 0.1704, 0.0001], ["Si", 0.4999, 0.508, 0.999], ["Si", 0.6697, 0.8387, 0.9989], ["Si", 0.4996, 0.0052, 0.9987], ["Si", 0.6679, 0.3393, 0.0005], ["Si", 0.8307, 0.6679, 0.9995], ["Si", 0.833, 0.1692, 0.0005], ["C", 0.1651, 0.6677, 0.0146], ["C", 0.3325, 0.0031, 0.0135], ["C", 0.1671, 0.1704, 0.0144], ["C", 0.3331, 0.5032, 0.014], ["C", 0.4987, 0.8354, 0.0116], ["C", 0.4994, 0.3384, 0.0132], ["C", 0.6666, 0.6712, 0.0136], ["C", 0.8333, 0.0031, 0.0141], ["C", 0.6667, 0.1704, 0.0138], ["C", 0.8333, 0.5037, 0.0144], ["C", 0.9994, 0.8363, 0.0127], ["C", 0.0003, 0.3361, 0.0137], ["Si", 0.1666, 0.6668, 0.0562], ["Si", 0.3332, 0.0005, 0.0557], ["Si", 0.1669, 0.1673, 0.0563], ["Si", 0.3335, 0.5007, 0.056], ["Si", 0.4997, 0.8336, 0.0551], ["Si", 0.4998, 0.3344, 0.0557], ["Si", 0.6665, 0.6674, 0.0558], ["Si", 0.8331, 0.0002, 0.0561], ["Si", 0.6665, 0.1672, 0.0559], ["Si", 0.8333, 0.5006, 0.0562], ["Si", 0.9998, 0.8337, 0.0555], ["Si", 0.0002, 0.3339, 0.056], ["C", 0.1667, 0.5, 0.0699], ["C", 0.3333, 0.8333, 0.0699], ["C", 0.1667, 1.0, 0.0699], ["C", 0.3333, 0.3333, 0.0699], ["C", 0.5, 0.6667, 0.0699], ["C", 0.5, 0.1667, 0.0699], ["C", 0.6667, 0.5, 0.0699], ["C", 0.8333, 0.8333, 0.0699], ["C", 0.6667, 1.0, 0.0699], ["C", 0.8333, 0.3333, 0.0699], ["C", 0.0, 0.6667, 0.0699], ["C", 0.0, 0.1667, 0.0699], ["Si", 0.1667, 0.5, 0.1121], ["Si", 0.3333, 0.8333, 0.1121], ["Si", 0.1667, 1.0, 0.1121], ["Si", 0.3333, 0.3333, 0.1121], ["Si", 0.5, 0.6667, 0.1121], ["Si", 0.5, 0.1667, 0.1121], ["Si", 0.6667, 0.5, 0.1121], ["Si", 0.8333, 0.8333, 0.1121], ["Si", 0.6667, 1.0, 0.1121], ["Si", 0.8333, 0.3333, 0.1121], ["Si", 0.0, 0.6667, 0.1121], ["Si", 0.0, 0.1667, 0.1121], ["C", 0.1667, 0.6667, 0.1261], ["C", 0.3333, 0.0, 0.1261], ["C", 0.1667, 0.1667, 0.1261], ["C", 0.3333, 0.5, 0.1261], ["C", 0.5, 0.8333, 0.1261], ["C", 0.5, 0.3333, 0.1261], ["C", 0.6667, 0.6667, 0.1261], ["C", 0.8333, 0.0, 0.1261], ["C", 0.6667, 0.1667, 0.1261], ["C", 0.8333, 0.5, 0.1261], ["C", 0.0, 0.8333, 0.1261], ["C", 0.0, 0.3333, 0.1261], ["Si", 0.1667, 0.6667, 0.1681], ["Si", 0.3333, 0.0, 0.1681], ["Si", 0.1667, 0.1667, 0.1681], ["Si", 0.3333, 0.5, 0.1681], ["Si", 0.5, 0.8333, 0.1681], ["Si", 0.5, 0.3333, 0.1681], ["Si", 0.6667, 0.6667, 0.1681], ["Si", 0.8333, 0.0, 0.1681], ["Si", 0.6667, 0.1667, 0.1681], ["Si", 0.8333, 0.5, 0.1681], ["Si", 0.0, 0.8333, 0.1681], ["Si", 0.0, 0.3333, 0.1681], ["C", 1.0, 0.5, 0.182], ["C", 0.1667, 0.8333, 0.182], ["C", 0.0, 0.0, 0.182], ["C", 0.1667, 0.3333, 0.182], ["C", 0.3333, 0.6667, 0.182], ["C", 0.3333, 0.1667, 0.182], ["C", 0.5, 0.5, 0.182], ["C", 0.6667, 0.8333, 0.182], ["C", 0.5, 1.0, 0.182], ["C", 0.6667, 0.3333, 0.182], ["C", 0.8333, 0.6667, 0.182], ["C", 0.8333, 0.1667, 0.182], ["Si", 1.0, 0.5, 0.2242], ["Si", 0.1667, 0.8333, 0.2242], ["Si", 0.0, 0.0, 0.2242], ["Si", 0.1667, 0.3333, 0.2242], ["Si", 0.3333, 0.6667, 0.2242], ["Si", 0.3333, 0.1667, 0.2242], ["Si", 0.5, 0.5, 0.2242], ["Si", 0.6667, 0.8333, 0.2242], ["Si", 0.5, 1.0, 0.2242], ["Si", 0.6667, 0.3333, 0.2242], ["Si", 0.8333, 0.6667, 0.2242], ["Si", 0.8333, 0.1667, 0.2242], ["C", 0.1667, 0.6667, 0.2382], ["C", 0.3333, 0.0, 0.2382], ["C", 0.1667, 0.1667, 0.2382], ["C", 0.3333, 0.5, 0.2382], ["C", 0.5, 0.8333, 0.2382], ["C", 0.5, 0.3333, 0.2382], ["C", 0.6667, 0.6667, 0.2382], ["C", 0.8333, 0.0, 0.2382], ["C", 0.6667, 0.1667, 0.2382], ["C", 0.8333, 0.5, 0.2382], ["C", 0.0, 0.8333, 0.2382], ["C", 0.0, 0.3333, 0.2382], ["H", 0.1667, 0.6667, 0.262], ["H", 0.3333, 0.0, 0.262], ["H", 0.1667, 0.1667, 0.262], ["H", 0.3333, 0.5, 0.262], ["H", 0.5, 0.8333, 0.262], ["H", 0.5, 0.3333, 0.262], ["H", 0.6667, 0.6667, 0.262], ["H", 0.8333, 0.0, 0.262], ["H", 0.6667, 0.1667, 0.262], ["H", 0.8333, 0.5, 0.262], ["H", 0.0, 0.8333, 0.262], ["H", 0.0, 0.3333, 0.262], ["O", 0.6264, 0.1931, 0.7527], ["O", 0.3372, 0.971, 0.7004], ["O", 0.2938, 0.6089, 0.8663], ["Ga", 0.6746, 0.365, 0.727], ["N", 0.1839, 0.1779, 0.814], ["O", 0.8113, 0.6502, 0.9634], ["O", 0.4886, 0.236, 0.7062], ["O", 0.17, 0.8148, 0.9639], ["Ga", 0.1724, 0.1786, 0.9354], ["O", 0.6577, 0.4985, 0.6958], ["Ti", 0.4589, 0.3378, 0.8881], ["O", 0.9891, 0.6735, 0.9164], ["Ga", 0.4988, 0.1762, 0.9462], ["O", 0.8399, 0.1675, 0.9637], ["Ga", 0.4326, 0.6085, 0.6699], ["O", 0.9889, 0.4997, 0.9637], ["Ga", 0.0296, 0.4528, 0.6911], ["O", 0.0112, 0.0306, 0.964], ["O", 0.0185, 0.7167, 0.7794], ["Ti", 0.6203, 0.7455, 0.7324], ["O", 0.6664, 0.831, 0.6442], ["N", 0.8035, 0.7764, 0.7471], ["O", 0.7305, 0.4575, 0.7633], ["O", 0.9715, 0.4913, 0.6498], ["O", 0.1451, 0.8322, 0.6483], ["O", 0.3001, 0.6427, 0.9628], ["Ga", 0.5055, 0.1138, 0.6751], ["O", 0.2936, 0.2674, 0.746], ["O", 0.822, 0.8481, 0.9156], ["O", 0.8419, 0.4201, 0.7024], ["O", 0.2259, 0.9291, 0.8191], ["O", 0.7739, 0.105, 0.8565], ["Ti", 0.7868, 0.4856, 0.6692], ["Ga", 0.8187, 0.6508, 0.7756], ["Ga", 0.003, 0.173, 0.6683], ["O", 0.1383, 0.4868, 0.9178], ["O", 0.8292, 0.1104, 0.7998], ["O", 0.9853, 0.0633, 0.7546], ["Ga", 0.8902, 0.2504, 0.8304], ["O", 0.1384, 0.0102, 0.9151], ["Ti", 0.9533, 0.9331, 0.7222], ["O", 0.5943, 0.7921, 0.8593], ["O", 0.8289, 0.138, 0.6482], ["O", 0.4854, 0.6704, 0.9154], ["Ga", 0.6751, 0.95, 0.6745], ["Ga", 0.3998, 0.049, 0.8418], ["O", 0.3888, 0.8733, 0.7602], ["Ga", 0.654, 0.6856, 0.9347], ["Ti", 0.9938, 0.8519, 0.9016], ["Ti", 0.6529, 0.277, 0.792], ["O", 0.8448, 0.9546, 0.6944], ["N", 0.9897, 0.1897, 0.9155], ["Ga", 0.1873, 0.7955, 0.6892], ["Ga", 0.552, 0.0084, 0.7376], ["O", 0.4689, 0.6321, 0.7545], ["N", 0.5057, 0.5107, 0.6456], ["Ga", 0.859, 0.0132, 0.9389], ["Ti", 0.8062, 0.5117, 0.9329], ["Ga", 0.2997, 0.1019, 0.7228], ["Ti", 0.2036, 0.8353, 0.7829], ["O", 0.3312, 0.1758, 0.963], ["Ti", 0.3787, 0.319, 0.8253], ["Ti", 0.8171, 0.9568, 0.7812], ["Ga", 0.08, 0.9873, 0.8296], ["Ga", 0.1292, 0.3427, 0.8883], ["N", 0.3765, 0.199, 0.8573], ["O", 0.384, 0.5135, 0.8154], ["O", 0.3576, 0.1866, 0.6488], ["O", 0.5144, 0.2301, 0.9089], ["O", 0.014, 0.8074, 0.7001], ["O", 0.5467, 0.7597, 0.6953], ["O", 0.1407, 0.0967, 0.7032], ["O", 0.5228, 0.482, 0.8569], ["O", 0.8344, 0.3678, 0.9161], ["Ga", 0.9799, 0.8463, 0.6625], ["O", 0.3048, 0.7927, 0.9111], ["O", 0.8389, 0.6707, 0.6459], ["O", 0.6926, 0.8504, 0.9621], ["O", 0.1764, 0.3386, 0.9635], ["O", 0.1694, 0.6311, 0.7017], ["O", 0.2134, 0.9937, 0.7585], ["O", 0.9169, 0.9068, 0.805], ["O", 0.3259, 0.659, 0.6466], ["O", 0.5991, 0.827, 0.8043], ["O", 0.4979, 0.5317, 0.9625], ["O", 0.0026, 0.0097, 0.6448], ["Ti", 0.6236, 0.9687, 0.837], ["O", 0.6631, 0.9239, 0.748], ["Ga", 0.1986, 0.3023, 0.7155], ["Ti", 0.96, 0.3323, 0.9356], ["N", 0.6447, 0.321, 0.6506], ["O", 0.0767, 0.3671, 0.8474], ["O", 0.5551, 0.0878, 0.8152], ["O", 0.156, 0.3153, 0.6457], ["O", 0.5007, 0.3025, 0.8005], ["Ga", 0.2306, 0.5377, 0.8289], ["Ga", 0.43, 0.7418, 0.78], ["Ga", 0.1682, 0.1403, 0.7738], ["O", 0.6221, 0.0594, 0.6985], ["O", 0.2552, 0.6761, 0.801], ["O", 0.5028, 0.9884, 0.6464], ["O", 0.6706, 0.5324, 0.9139], ["N", 0.0294, 0.2875, 0.7023], ["N", 0.2964, 0.3461, 0.9082], ["Ga", 0.3309, 0.5059, 0.9375], ["O", 0.8137, 0.3559, 0.8146], ["O", 0.0067, 0.8805, 0.8627], ["Ti", 0.4738, 0.3713, 0.6727], ["O", 0.3651, 0.4375, 0.6949], ["Ti", 0.5774, 0.6414, 0.8317], ["Ti", 0.4281, 0.7578, 0.8853], ["Ti", 0.165, 0.6868, 0.9356], ["O", 0.6651, 0.3436, 0.9637], ["O", 0.5028, 0.0232, 0.9627], ["O", 0.4581, 0.9293, 0.8611], ["O", 0.7055, 0.6316, 0.8092]]}, "structure_after_r2scan": {"lattice_angstrom": [[9.228, 5.328, 0.0], [-9.228, 5.328, 0.0], [0.0, 0.0, 44.931]], "sites_fractional": [["Si", 0.9959, 0.5042, 0.6111], ["Si", 0.1676, 0.8372, 0.6098], ["Si", 0.9997, 0.0058, 0.6082], ["Si", 0.1666, 0.34, 0.6096], ["Si", 0.3318, 0.6713, 0.6111], ["Si", 0.3374, 0.1738, 0.6109], ["Si", 0.4975, 0.5049, 0.6099], ["Si", 0.667, 0.8386, 0.6094], ["Si", 0.5008, 0.0044, 0.6097], ["Si", 0.666, 0.3418, 0.6106], ["Si", 0.8335, 0.6725, 0.6099], ["Si", 0.8321, 0.1703, 0.6099], ["C", 0.1652, 0.6696, 0.5969], ["C", 0.333, 0.0042, 0.5965], ["C", 0.1685, 0.1721, 0.5964], ["C", 0.332, 0.5058, 0.596], ["C", 0.4986, 0.8361, 0.5962], ["C", 0.5, 0.3387, 0.5956], ["C", 0.6668, 0.6705, 0.5963], ["C", 0.8335, 0.0046, 0.5951], ["C", 0.6668, 0.1729, 0.5967], ["C", 0.8331, 0.5056, 0.5959], ["C", 0.001, 0.8385, 0.5962], ["C", 0.9989, 0.339, 0.5964], ["Si", 0.1664, 0.6668, 0.5544], ["Si", 0.3332, 0.0008, 0.5542], ["Si", 0.1674, 0.1678, 0.5541], ["Si", 0.333, 0.5012, 0.5541], ["Si", 0.4994, 0.8332, 0.5542], ["Si", 0.5001, 0.3341, 0.554], ["Si", 0.6666, 0.6667, 0.5541], ["Si", 0.8333, 0.0008, 0.5536], ["Si", 0.6668, 0.1682, 0.5543], ["Si", 0.833, 0.5006, 0.554], ["Si", 0.0001, 0.834, 0.5538], ["Si", 0.9996, 0.3346, 0.5542], ["C", 0.1667, 0.5, 0.54], ["C", 0.3333, 0.8333, 0.54], ["C", 0.1667, 1.0, 0.54], ["C", 0.3333, 0.3333, 0.54], ["C", 0.5, 0.6667, 0.54], ["C", 0.5, 0.1667, 0.54], ["C", 0.6667, 0.5, 0.54], ["C", 0.8333, 0.8333, 0.54], ["C", 0.6667, 1.0, 0.54], ["C", 0.8333, 0.3333, 0.54], ["C", 0.0, 0.6667, 0.54], ["C", 0.0, 0.1667, 0.54], ["Si", 0.1667, 0.5, 0.4978], ["Si", 0.3333, 0.8333, 0.4978], ["Si", 0.1667, 1.0, 0.4978], ["Si", 0.3333, 0.3333, 0.4978], ["Si", 0.5, 0.6667, 0.4978], ["Si", 0.5, 0.1667, 0.4978], ["Si", 0.6667, 0.5, 0.4978], ["Si", 0.8333, 0.8333, 0.4978], ["Si", 0.6667, 1.0, 0.4978], ["Si", 0.8333, 0.3333, 0.4978], ["Si", 0.0, 0.6667, 0.4978], ["Si", 0.0, 0.1667, 0.4978], ["C", 0.1667, 0.6667, 0.4838], ["C", 0.3333, 0.0, 0.4838], ["C", 0.1667, 0.1667, 0.4838], ["C", 0.3333, 0.5, 0.4838], ["C", 0.5, 0.8333, 0.4838], ["C", 0.5, 0.3333, 0.4838], ["C", 0.6667, 0.6667, 0.4838], ["C", 0.8333, 0.0, 0.4838], ["C", 0.6667, 0.1667, 0.4838], ["C", 0.8333, 0.5, 0.4838], ["C", 0.0, 0.8333, 0.4838], ["C", 0.0, 0.3333, 0.4838], ["Si", 0.1667, 0.6667, 0.4418], ["Si", 0.3333, 0.0, 0.4418], ["Si", 0.1667, 0.1667, 0.4418], ["Si", 0.3333, 0.5, 0.4418], ["Si", 0.5, 0.8333, 0.4418], ["Si", 0.5, 0.3333, 0.4418], ["Si", 0.6667, 0.6667, 0.4418], ["Si", 0.8333, 0.0, 0.4418], ["Si", 0.6667, 0.1667, 0.4418], ["Si", 0.8333, 0.5, 0.4418], ["Si", 0.0, 0.8333, 0.4418], ["Si", 0.0, 0.3333, 0.4418], ["C", 1.0, 0.5, 0.4279], ["C", 0.1667, 0.8333, 0.4279], ["C", 0.0, 0.0, 0.4279], ["C", 0.1667, 0.3333, 0.4279], ["C", 0.3333, 0.6667, 0.4279], ["C", 0.3333, 0.1667, 0.4279], ["C", 0.5, 0.5, 0.4279], ["C", 0.6667, 0.8333, 0.4279], ["C", 0.5, 1.0, 0.4279], ["C", 0.6667, 0.3333, 0.4279], ["C", 0.8333, 0.6667, 0.4279], ["C", 0.8333, 0.1667, 0.4279], ["Si", 1.0, 0.5, 0.3858], ["Si", 0.1667, 0.8333, 0.3858], ["Si", 0.0, 0.0, 0.3858], ["Si", 0.1667, 0.3333, 0.3858], ["Si", 0.3333, 0.6667, 0.3858], ["Si", 0.3333, 0.1667, 0.3858], ["Si", 0.5, 0.5, 0.3858], ["Si", 0.6667, 0.8333, 0.3858], ["Si", 0.5, 1.0, 0.3858], ["Si", 0.6667, 0.3333, 0.3858], ["Si", 0.8333, 0.6667, 0.3858], ["Si", 0.8333, 0.1667, 0.3858], ["C", 0.1667, 0.6667, 0.3717], ["C", 0.3333, 0.0, 0.3717], ["C", 0.1667, 0.1667, 0.3717], ["C", 0.3333, 0.5, 0.3717], ["C", 0.5, 0.8333, 0.3717], ["C", 0.5, 0.3333, 0.3717], ["C", 0.6667, 0.6667, 0.3717], ["C", 0.8333, 0.0, 0.3717], ["C", 0.6667, 0.1667, 0.3717], ["C", 0.8333, 0.5, 0.3717], ["C", 0.0, 0.8333, 0.3717], ["C", 0.0, 0.3333, 0.3717], ["H", 0.1667, 0.6667, 0.3479], ["H", 0.3333, 0.0, 0.3479], ["H", 0.1667, 0.1667, 0.3479], ["H", 0.3333, 0.5, 0.3479], ["H", 0.5, 0.8333, 0.3479], ["H", 0.5, 0.3333, 0.3479], ["H", 0.6667, 0.6667, 0.3479], ["H", 0.8333, 0.0, 0.3479], ["H", 0.6667, 0.1667, 0.3479], ["H", 0.8333, 0.5, 0.3479], ["H", 0.0, 0.8333, 0.3479], ["H", 0.0, 0.3333, 0.3479], ["Si", 0.9998, 0.4988, 0.0007], ["Si", 0.1693, 0.8291, 0.9993], ["Si", 0.0022, 0.0016, 0.0005], ["Si", 0.1694, 0.3321, 0.0007], ["Si", 0.3292, 0.6608, 0.9993], ["Si", 0.3322, 0.1654, 0.0004], ["Si", 0.5009, 0.5023, 0.9998], ["Si", 0.6701, 0.8341, 0.9991], ["Si", 0.5006, 0.0005, 0.9992], ["Si", 0.6687, 0.3349, 0.0008], ["Si", 0.8315, 0.664, 0.9997], ["Si", 0.8336, 0.1646, 0.0007], ["C", 0.1664, 0.6639, 0.0146], ["C", 0.3332, 0.9988, 0.0137], ["C", 0.1678, 0.1658, 0.0146], ["C", 0.3342, 0.499, 0.0143], ["C", 0.4996, 0.8314, 0.0118], ["C", 0.5002, 0.3339, 0.0135], ["C", 0.6673, 0.6673, 0.0138], ["C", 0.8339, 0.9989, 0.0142], ["C", 0.6678, 0.1667, 0.014], ["C", 0.8343, 0.5, 0.0144], ["C", 0.0012, 0.8322, 0.0125], ["C", 0.0012, 0.3323, 0.0138], ["Si", 0.1667, 0.6661, 0.0561], ["Si", 0.3331, 0.9995, 0.0557], ["Si", 0.167, 0.1664, 0.0563], ["Si", 0.3335, 0.4999, 0.0561], ["Si", 0.4998, 0.8328, 0.0551], ["Si", 0.4998, 0.3335, 0.0558], ["Si", 0.6666, 0.6669, 0.0558], ["Si", 0.8331, 0.9995, 0.0561], ["Si", 0.6668, 0.1666, 0.0559], ["Si", 0.8334, 0.5, 0.0562], ["Si", 0.0003, 0.833, 0.0554], ["Si", 0.0002, 0.3332, 0.056], ["C", 0.1667, 0.5, 0.0699], ["C", 0.3333, 0.8333, 0.0699], ["C", 0.1667, 1.0, 0.0699], ["C", 0.3333, 0.3333, 0.0699], ["C", 0.5, 0.6667, 0.0699], ["C", 0.5, 0.1667, 0.0699], ["C", 0.6667, 0.5, 0.0699], ["C", 0.8333, 0.8333, 0.0699], ["C", 0.6667, 1.0, 0.0699], ["C", 0.8333, 0.3333, 0.0699], ["C", 0.0, 0.6667, 0.0699], ["C", 0.0, 0.1667, 0.0699], ["Si", 0.1667, 0.5, 0.1121], ["Si", 0.3333, 0.8333, 0.1121], ["Si", 0.1667, 1.0, 0.1121], ["Si", 0.3333, 0.3333, 0.1121], ["Si", 0.5, 0.6667, 0.1121], ["Si", 0.5, 0.1667, 0.1121], ["Si", 0.6667, 0.5, 0.1121], ["Si", 0.8333, 0.8333, 0.1121], ["Si", 0.6667, 1.0, 0.1121], ["Si", 0.8333, 0.3333, 0.1121], ["Si", 0.0, 0.6667, 0.1121], ["Si", 0.0, 0.1667, 0.1121], ["C", 0.1667, 0.6667, 0.1261], ["C", 0.3333, 0.0, 0.1261], ["C", 0.1667, 0.1667, 0.1261], ["C", 0.3333, 0.5, 0.1261], ["C", 0.5, 0.8333, 0.1261], ["C", 0.5, 0.3333, 0.1261], ["C", 0.6667, 0.6667, 0.1261], ["C", 0.8333, 0.0, 0.1261], ["C", 0.6667, 0.1667, 0.1261], ["C", 0.8333, 0.5, 0.1261], ["C", 0.0, 0.8333, 0.1261], ["C", 0.0, 0.3333, 0.1261], ["Si", 0.1667, 0.6667, 0.1681], ["Si", 0.3333, 0.0, 0.1681], ["Si", 0.1667, 0.1667, 0.1681], ["Si", 0.3333, 0.5, 0.1681], ["Si", 0.5, 0.8333, 0.1681], ["Si", 0.5, 0.3333, 0.1681], ["Si", 0.6667, 0.6667, 0.1681], ["Si", 0.8333, 0.0, 0.1681], ["Si", 0.6667, 0.1667, 0.1681], ["Si", 0.8333, 0.5, 0.1681], ["Si", 0.0, 0.8333, 0.1681], ["Si", 0.0, 0.3333, 0.1681], ["C", 1.0, 0.5, 0.182], ["C", 0.1667, 0.8333, 0.182], ["C", 0.0, 0.0, 0.182], ["C", 0.1667, 0.3333, 0.182], ["C", 0.3333, 0.6667, 0.182], ["C", 0.3333, 0.1667, 0.182], ["C", 0.5, 0.5, 0.182], ["C", 0.6667, 0.8333, 0.182], ["C", 0.5, 1.0, 0.182], ["C", 0.6667, 0.3333, 0.182], ["C", 0.8333, 0.6667, 0.182], ["C", 0.8333, 0.1667, 0.182], ["Si", 1.0, 0.5, 0.2242], ["Si", 0.1667, 0.8333, 0.2242], ["Si", 0.0, 0.0, 0.2242], ["Si", 0.1667, 0.3333, 0.2242], ["Si", 0.3333, 0.6667, 0.2242], ["Si", 0.3333, 0.1667, 0.2242], ["Si", 0.5, 0.5, 0.2242], ["Si", 0.6667, 0.8333, 0.2242], ["Si", 0.5, 1.0, 0.2242], ["Si", 0.6667, 0.3333, 0.2242], ["Si", 0.8333, 0.6667, 0.2242], ["Si", 0.8333, 0.1667, 0.2242], ["C", 0.1667, 0.6667, 0.2382], ["C", 0.3333, 0.0, 0.2382], ["C", 0.1667, 0.1667, 0.2382], ["C", 0.3333, 0.5, 0.2382], ["C", 0.5, 0.8333, 0.2382], ["C", 0.5, 0.3333, 0.2382], ["C", 0.6667, 0.6667, 0.2382], ["C", 0.8333, 0.0, 0.2382], ["C", 0.6667, 0.1667, 0.2382], ["C", 0.8333, 0.5, 0.2382], ["C", 0.0, 0.8333, 0.2382], ["C", 0.0, 0.3333, 0.2382], ["H", 0.1667, 0.6667, 0.262], ["H", 0.3333, 0.0, 0.262], ["H", 0.1667, 0.1667, 0.262], ["H", 0.3333, 0.5, 0.262], ["H", 0.5, 0.8333, 0.262], ["H", 0.5, 0.3333, 0.262], ["H", 0.6667, 0.6667, 0.262], ["H", 0.8333, 0.0, 0.262], ["H", 0.6667, 0.1667, 0.262], ["H", 0.8333, 0.5, 0.262], ["H", 0.0, 0.8333, 0.262], ["H", 0.0, 0.3333, 0.262], ["O", 0.6199, 0.1085, 0.7546], ["O", 0.3265, 0.8908, 0.6995], ["O", 0.2783, 0.533, 0.8669], ["Ga", 0.6644, 0.3333, 0.7247], ["N", 0.1732, 0.1053, 0.8105], ["O", 0.8123, 0.6455, 0.9636], ["O", 0.4967, 0.1779, 0.7051], ["O", 0.1801, 0.809, 0.9635], ["Ga", 0.1662, 0.1566, 0.9361], ["O", 0.6438, 0.4799, 0.703], ["Ti", 0.4249, 0.2652, 0.8865], ["O", 0.9979, 0.6614, 0.9178], ["Ga", 0.5025, 0.1701, 0.9474], ["O", 0.8409, 0.16, 0.964], ["Ga", 0.3451, 0.5316, 0.6729], ["O", 0.9927, 0.4942, 0.9638], ["Ga", 0.0119, 0.3887, 0.7025], ["O", 0.0098, 0.0209, 0.9641], ["O", 0.0147, 0.6292, 0.7804], ["Ti", 0.6083, 0.6353, 0.7296], ["O", 0.6771, 0.8461, 0.6447], ["N", 0.7984, 0.6879, 0.75], ["O", 0.7165, 0.3809, 0.7636], ["O", 0.9781, 0.5121, 0.6481], ["O", 0.1572, 0.8319, 0.6472], ["O", 0.3034, 0.6331, 0.963], ["Ga", 0.5054, 0.033, 0.6831], ["O", 0.2773, 0.1756, 0.742], ["O", 0.825, 0.8368, 0.9159], ["O", 0.8424, 0.3941, 0.7032], ["O", 0.2204, 0.8569, 0.8174], ["O", 0.7643, 0.0361, 0.8569], ["Ti", 0.8212, 0.5083, 0.6703], ["Ga", 0.8164, 0.5703, 0.7798], ["Ga", 0.9964, 0.1749, 0.6632], ["O", 0.1443, 0.4691, 0.919], ["O", 0.8091, 0.0133, 0.8025], ["O", 0.9707, 0.9762, 0.7533], ["Ga", 0.884, 0.1747, 0.8299], ["O", 0.1401, 0.9916, 0.9152], ["Ti", 0.9407, 0.8261, 0.7256], ["O", 0.5828, 0.7224, 0.8583], ["O", 0.8386, 0.1672, 0.6462], ["O", 0.4863, 0.6451, 0.9158], ["Ga", 0.6622, 0.8451, 0.6832], ["Ga", 0.3941, 0.9818, 0.8401], ["O", 0.3867, 0.7912, 0.7609], ["Ga", 0.6617, 0.6719, 0.9362], ["Ti", 0.9924, 0.8309, 0.9029], ["Ti", 0.6457, 0.2002, 0.7903], ["O", 0.8261, 0.8372, 0.6974], ["N", 0.9904, 0.1747, 0.916], ["Ga", 0.1872, 0.7212, 0.679], ["Ga", 0.5607, 0.926, 0.7421], ["O", 0.4642, 0.5415, 0.7542], ["N", 0.4793, 0.4992, 0.6477], ["Ga", 0.855, 0.0003, 0.9388], ["Ti", 0.8145, 0.5015, 0.9337], ["Ga", 0.2896, 0.0207, 0.721], ["Ti", 0.1992, 0.7551, 0.7826], ["O", 0.3334, 0.1678, 0.9632], ["Ti", 0.3662, 0.2445, 0.823], ["Ti", 0.8065, 0.8669, 0.7809], ["Ga", 0.0773, 0.9198, 0.8284], ["Ga", 0.1368, 0.3253, 0.8884], ["N", 0.3545, 0.1215, 0.8561], ["O", 0.3776, 0.4428, 0.8147], ["O", 0.3589, 0.189, 0.6472], ["O", 0.5223, 0.208, 0.9089], ["O", 0.0072, 0.7204, 0.6963], ["O", 0.513, 0.6715, 0.6977], ["O", 0.1284, 0.0074, 0.6989], ["O", 0.5035, 0.4076, 0.8575], ["O", 0.8404, 0.3565, 0.9165], ["Ga", 0.0138, 0.8624, 0.6672], ["O", 0.3023, 0.7561, 0.908], ["O", 0.8513, 0.6839, 0.6471], ["O", 0.6924, 0.8414, 0.9622], ["O", 0.1778, 0.329, 0.964], ["O", 0.1823, 0.5578, 0.6968], ["O", 0.1914, 0.9029, 0.7557], ["O", 0.9148, 0.8216, 0.8039], ["O", 0.3181, 0.667, 0.6483], ["O", 0.5929, 0.7418, 0.8034], ["O", 0.5, 0.5192, 0.963], ["O", 0.0016, 0.0097, 0.6459], ["Ti", 0.6251, 0.8993, 0.8352], ["O", 0.6604, 0.8273, 0.7473], ["Ga", 0.1789, 0.2095, 0.7118], ["Ti", 0.964, 0.3187, 0.936], ["N", 0.6689, 0.3721, 0.6491], ["O", 0.0689, 0.2996, 0.8462], ["O", 0.5515, 0.019, 0.8149], ["O", 0.1595, 0.3386, 0.6462], ["O", 0.4852, 0.2218, 0.7994], ["Ga", 0.2229, 0.4663, 0.8285], ["Ga", 0.4249, 0.6539, 0.7793], ["Ga", 0.1553, 0.0547, 0.7714], ["O", 0.6211, 0.9747, 0.702], ["O", 0.2501, 0.5998, 0.7998], ["O", 0.5013, 0.0008, 0.6452], ["O", 0.6905, 0.5324, 0.9143], ["N", 0.0107, 0.2157, 0.704], ["N", 0.2938, 0.3153, 0.9089], ["Ga", 0.3323, 0.483, 0.9385], ["O", 0.8135, 0.2773, 0.811], ["O", 0.0068, 0.8378, 0.8637], ["Ti", 0.4821, 0.3573, 0.6699], ["O", 0.3376, 0.3681, 0.6951], ["Ti", 0.5696, 0.5703, 0.8326], ["Ti", 0.4133, 0.701, 0.8842], ["Ti", 0.1717, 0.6729, 0.9365], ["O", 0.6667, 0.3375, 0.9639], ["O", 0.5044, 0.0158, 0.9632], ["O", 0.4508, 0.8591, 0.8582], ["O", 0.6994, 0.5499, 0.8125]]}, "definitions": "The barrier for holes is the channel's valence edge less the insulator's, and that for electrons is the insulator's conduction edge less the channel's. By our own rule, the glass's valence edge passes over one filled level for every 20 anions, which in oxides usually puts it 0.2 to 0.7 eV under the highest, and with nitrogen can put it further. Its conduction edge passes over up to as many empty levels that are spread over fewer than ten atoms.", "run_times": ["r²SCAN and HSE06 on the channel's crystal (8 atoms): 8 s on 16 vCPUs (Intel Xeon).", "melt, quench and vibrations of the glass with PET-MAD, 6 runs (118 atoms): 2,036 to 2,342 s each on 4 vCPUs (AMD EPYC).", "r²SCAN relaxation of the glass in the DFT code, 6 runs (118 atoms): 258 to 936 s each on 16 vCPUs (Intel Xeon).", "levels of the glass in the DFT code, once with HSE06 and twice with dielectric-dependent PBE0, 6 runs (118 atoms): 484 to 1,253 s each on 16 vCPUs (AMD EPYC, Intel Xeon).", "melt and quench of the insulator on the channel with PET-MAD, 10 runs (284 atoms): 978 to 1,568 s each on 16 vCPUs (AMD EPYC).", "r²SCAN relaxation of the stack in the DFT code, 10 runs (380 atoms): 224 to 611 s each on 16 vCPUs (Intel Xeon)."]}